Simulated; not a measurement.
{"material": "amorphous Ca₂Y₂O₅ on GaN", "family": "amorphous insulators on GaN and silicon carbide", "design": {"channel": "GaN", "host": "Y", "guest": "Ca", "share": 0.5, "nitrogen": 0}, "what": "one periodic stack of amorphous Ca₂Y₂O₅ and GaN(0001), with two interfaces", "formula": "Ca24Ga120Y24H18N120O69", "method": "Quenched from the melt with the learned potential PET-MAD, and partly relaxed in r²SCAN with the channel's inner planes held. The barriers use this stack's line-up, HSE06 edges for the channel, and dielectric-dependent PBE0 edges for the vibrating glass. The channel is two mirrored halves, whose backs are capped with hydrogen and face each other across a gap.", "check_against_measurements": {"summary": "Barriers for holes were compared with 18 photoemission values from three groups, mostly of simple oxides on GaN. A change of insulator within one group's values was 0.63 eV off, against 1.03 eV for predicting no change, but among the metal oxides alone it was hardly better than predicting no change. Barriers for electrons failed the same check (1.6 eV off, no better than no change), and oxynitrides, the interface's own dipole and the other properties are unchecked.", "properties": {"barrier for holes": {"bar": "missed, with an error in a change of 0.63 eV, where 0.5 was allowed and predicting no change gives 1.03", "least_change_taken_as_resolved": "0.65 eV"}}, "failed": {"barrier for electrons": "an error in a change of 1.63 eV, against a bar of 0.50 and 1.60 for predicting no change"}}, "known_limit": "Against 12 measured cases on GaN and SiC, ten of this method's conduction edges were within about 0.8 eV, as often high as low. MgO's was about 3 eV too low, and that of an oxide of Al and Ti 1.5 eV too high. So a change in the barrier for electrons between insulators was no better than predicting none.", "caveats": ["By our own rule, a cell is partly crystallised if its cations' strongest Bragg peak is over half a perfect crystal's. Glassy ones have 0.15 to 0.4 of it, and some lie between.", "The hybrid's gaps of these glasses can miss those of real films by about 2 eV either way. Silica's is 9.9 eV against a measured 8.9 (Afanas'ev and Stesmans, 2000), and MgO's barriers on GaN are 2.3 eV for holes and 0.1 for electrons, against a measured 1.2 and 2.8 (Supardan and colleagues, 2019)."], "quench_ps": 13.8, "partly_crystallised": false, "strongest_bragg_peak_of_the_cations": 0.479, "barriers_ev": {"electrons": 1.416, "holes": 0.758}, "r2scan_gap_at_one_k_point_ev": 2.013, "largest_force_left_ev_angstrom": 0.414, "structure_from_learned_potential": {"lattice_angstrom": [[9.567, 5.524, 0.0], [-9.567, 5.524, 0.0], [0.0, 0.0, 48.499]], "sites_fractional": [["Ga", 0.0124, 0.5039, 0.582], ["Ga", 0.1598, 0.838, 0.5783], ["Ga", 0.9987, 0.0065, 0.5786], ["Ga", 0.17, 0.3274, 0.579], ["Ga", 0.3347, 0.6625, 0.5789], ["Ga", 0.344, 0.1692, 0.5801], ["Ga", 0.5003, 0.5068, 0.5784], ["Ga", 0.6769, 0.8405, 0.5797], ["Ga", 0.4878, 0.9841, 0.5795], ["Ga", 0.6672, 0.3385, 0.5802], ["Ga", 0.8333, 0.6649, 0.5693], ["Ga", 0.8269, 0.1717, 0.5808], ["N", 0.1696, 0.672, 0.5665], ["N", 0.3307, 0.9981, 0.5653], ["N", 0.1726, 0.1632, 0.5654], ["N", 0.3309, 0.497, 0.5646], ["N", 0.5039, 0.8279, 0.5656], ["N", 0.5038, 0.3407, 0.5656], ["N", 0.6692, 0.6712, 0.5643], ["N", 0.8342, 0.0094, 0.5653], ["N", 0.6561, 0.1637, 0.5669], ["N", 0.8415, 0.5001, 0.5661], ["N", 0.9955, 0.8373, 0.564], ["N", 0.0011, 0.3336, 0.5671], ["Ga", 0.167, 0.667, 0.5258], ["Ga", 0.3337, 0.0005, 0.5252], ["Ga", 0.1682, 0.1665, 0.5254], ["Ga", 0.3325, 0.4994, 0.5249], ["Ga", 0.5004, 0.8327, 0.5254], ["Ga", 0.5001, 0.3339, 0.5255], ["Ga", 0.6645, 0.6675, 0.5238], ["Ga", 0.8333, 0.0016, 0.5253], ["Ga", 0.665, 0.1655, 0.5261], ["Ga", 0.8345, 0.4968, 0.5246], ["Ga", 0.0019, 0.8364, 0.5237], ["Ga", 0.0001, 0.3329, 0.5262], ["N", 0.0, 0.5, 0.5118], ["N", 0.1667, 0.8333, 0.5118], ["N", 0.0, 0.0, 0.5118], ["N", 0.1667, 0.3333, 0.5118], ["N", 0.3333, 0.6667, 0.5118], ["N", 0.3333, 0.1667, 0.5118], ["N", 0.5, 0.5, 0.5118], ["N", 0.6667, 0.8333, 0.5118], ["N", 0.5, 0.0, 0.5118], ["N", 0.6667, 0.3333, 0.5118], ["N", 0.8333, 0.6667, 0.5118], ["N", 0.8333, 0.1667, 0.5118], ["Ga", 0.0, 0.5, 0.4714], ["Ga", 0.1667, 0.8333, 0.4714], ["Ga", 0.0, 0.0, 0.4714], ["Ga", 0.1667, 0.3333, 0.4714], ["Ga", 0.3333, 0.6667, 0.4714], ["Ga", 0.3333, 0.1667, 0.4714], ["Ga", 0.5, 0.5, 0.4714], ["Ga", 0.6667, 0.8333, 0.4714], ["Ga", 0.5, 0.0, 0.4714], ["Ga", 0.6667, 0.3333, 0.4714], ["Ga", 0.8333, 0.6667, 0.4714], ["Ga", 0.8333, 0.1667, 0.4714], ["N", 0.1667, 0.6667, 0.4582], ["N", 0.3333, 1.0, 0.4582], ["N", 0.1667, 0.1667, 0.4582], ["N", 0.3333, 0.5, 0.4582], ["N", 0.5, 0.8333, 0.4582], ["N", 0.5, 0.3333, 0.4582], ["N", 0.6667, 0.6667, 0.4582], ["N", 0.8333, 1.0, 0.4582], ["N", 0.6667, 0.1667, 0.4582], ["N", 0.8333, 0.5, 0.4582], ["N", 0.0, 0.8333, 0.4582], ["N", 1.0, 0.3333, 0.4582], ["Ga", 0.1667, 0.6667, 0.4179], ["Ga", 0.3333, 1.0, 0.4179], ["Ga", 0.1667, 0.1667, 0.4179], ["Ga", 0.3333, 0.5, 0.4179], ["Ga", 0.5, 0.8333, 0.4179], ["Ga", 0.5, 0.3333, 0.4179], ["Ga", 0.6667, 0.6667, 0.4179], ["Ga", 0.8333, 1.0, 0.4179], ["Ga", 0.6667, 0.1667, 0.4179], ["Ga", 0.8333, 0.5, 0.4179], ["Ga", 0.0, 0.8333, 0.4179], ["Ga", 1.0, 0.3333, 0.4179], ["N", 0.0, 0.5, 0.4047], ["N", 0.1667, 0.8333, 0.4047], ["N", 0.0, 0.0, 0.4047], ["N", 0.1667, 0.3333, 0.4047], ["N", 0.3333, 0.6667, 0.4047], ["N", 0.3333, 0.1667, 0.4047], ["N", 0.5, 0.5, 0.4047], ["N", 0.6667, 0.8333, 0.4047], ["N", 0.5, 0.0, 0.4047], ["N", 0.6667, 0.3333, 0.4047], ["N", 0.8333, 0.6667, 0.4047], ["N", 0.8333, 0.1667, 0.4047], ["Ga", 0.0, 0.5, 0.3643], ["Ga", 0.1667, 0.8333, 0.3643], ["Ga", 0.0, 0.0, 0.3643], ["Ga", 0.1667, 0.3333, 0.3643], ["Ga", 0.3333, 0.6667, 0.3643], ["Ga", 0.3333, 0.1667, 0.3643], ["Ga", 0.5, 0.5, 0.3643], ["Ga", 0.6667, 0.8333, 0.3643], ["Ga", 0.5, 0.0, 0.3643], ["Ga", 0.6667, 0.3333, 0.3643], ["Ga", 0.8333, 0.6667, 0.3643], ["Ga", 0.8333, 0.1667, 0.3643], ["N", 0.1667, 0.6667, 0.3511], ["N", 0.3333, 1.0, 0.3511], ["N", 0.1667, 0.1667, 0.3511], ["N", 0.3333, 0.5, 0.3511], ["N", 0.5, 0.8333, 0.3511], ["N", 0.5, 0.3333, 0.3511], ["N", 0.6667, 0.6667, 0.3511], ["N", 0.8333, 1.0, 0.3511], ["N", 0.6667, 0.1667, 0.3511], ["N", 0.8333, 0.5, 0.3511], ["N", 0.0, 0.8333, 0.3511], ["N", 1.0, 0.3333, 0.3511], ["H", 0.3333, 1.0, 0.3301], ["H", 0.1667, 0.1667, 0.3301], ["H", 0.3333, 0.5, 0.3301], ["H", 0.5, 0.8333, 0.3301], ["H", 0.6667, 0.6667, 0.3301], ["H", 0.6667, 0.1667, 0.3301], ["H", 0.8333, 0.5, 0.3301], ["H", 0.0, 0.8333, 0.3301], ["H", 1.0, 0.3333, 0.3301], ["Ga", 0.99, 0.5129, 0.0004], ["Ga", 0.1686, 0.833, 0.9958], ["Ga", 0.9968, 0.999, 0.0013], ["Ga", 0.1666, 0.3348, 0.006], ["Ga", 0.3265, 0.6616, 0.9977], ["Ga", 0.332, 0.1653, 0.9988], ["Ga", 0.5107, 0.5016, 0.9984], ["Ga", 0.6664, 0.8305, 0.9989], ["Ga", 0.4981, 0.9966, 0.0077], ["Ga", 0.662, 0.3304, 0.9979], ["Ga", 0.8486, 0.6625, 0.0025], ["Ga", 0.8308, 0.1595, 0.9959], ["N", 0.1663, 0.6675, 0.0126], ["N", 0.3314, 0.9983, 0.0135], ["N", 0.1657, 0.1674, 0.0138], ["N", 0.3388, 0.501, 0.0122], ["N", 0.4954, 0.8262, 0.0128], ["N", 0.4979, 0.3313, 0.0127], ["N", 0.6767, 0.6682, 0.0124], ["N", 0.8287, 0.9988, 0.0135], ["N", 0.6676, 0.1652, 0.0121], ["N", 0.8204, 0.4863, 0.0165], ["N", 0.0079, 0.837, 0.0134], ["N", 0.9966, 0.3377, 0.0097], ["Ga", 0.1672, 0.6679, 0.0528], ["Ga", 0.3306, 0.9994, 0.0539], ["Ga", 0.167, 0.1655, 0.0542], ["Ga", 0.3362, 0.5019, 0.0535], ["Ga", 0.4996, 0.8305, 0.0539], ["Ga", 0.5004, 0.3333, 0.0528], ["Ga", 0.6683, 0.6669, 0.053], ["Ga", 0.8323, 0.9999, 0.0532], ["Ga", 0.6692, 0.1694, 0.0534], ["Ga", 0.8313, 0.4981, 0.0551], ["Ga", 0.0018, 0.8339, 0.0535], ["Ga", 0.9974, 0.3338, 0.053], ["N", 0.0, 0.5, 0.0667], ["N", 0.1667, 0.8333, 0.0667], ["N", 0.0, 0.0, 0.0667], ["N", 0.1667, 0.3333, 0.0667], ["N", 0.3333, 0.6667, 0.0667], ["N", 0.3333, 0.1667, 0.0667], ["N", 0.5, 0.5, 0.0667], ["N", 0.6667, 0.8333, 0.0667], ["N", 0.5, 0.0, 0.0667], ["N", 0.6667, 0.3333, 0.0667], ["N", 0.8333, 0.6667, 0.0667], ["N", 0.8333, 0.1667, 0.0667], ["Ga", 0.0, 0.5, 0.1071], ["Ga", 0.1667, 0.8333, 0.1071], ["Ga", 0.0, 0.0, 0.1071], ["Ga", 0.1667, 0.3333, 0.1071], ["Ga", 0.3333, 0.6667, 0.1071], ["Ga", 0.3333, 0.1667, 0.1071], ["Ga", 0.5, 0.5, 0.1071], ["Ga", 0.6667, 0.8333, 0.1071], ["Ga", 0.5, 0.0, 0.1071], ["Ga", 0.6667, 0.3333, 0.1071], ["Ga", 0.8333, 0.6667, 0.1071], ["Ga", 0.8333, 0.1667, 0.1071], ["N", 0.1667, 0.6667, 0.1203], ["N", 0.3333, 1.0, 0.1203], ["N", 0.1667, 0.1667, 0.1203], ["N", 0.3333, 0.5, 0.1203], ["N", 0.5, 0.8333, 0.1203], ["N", 0.5, 0.3333, 0.1203], ["N", 0.6667, 0.6667, 0.1203], ["N", 0.8333, 1.0, 0.1203], ["N", 0.6667, 0.1667, 0.1203], ["N", 0.8333, 0.5, 0.1203], ["N", 0.0, 0.8333, 0.1203], ["N", 1.0, 0.3333, 0.1203], ["Ga", 0.1667, 0.6667, 0.1607], ["Ga", 0.3333, 1.0, 0.1607], ["Ga", 0.1667, 0.1667, 0.1607], ["Ga", 0.3333, 0.5, 0.1607], ["Ga", 0.5, 0.8333, 0.1607], ["Ga", 0.5, 0.3333, 0.1607], ["Ga", 0.6667, 0.6667, 0.1607], ["Ga", 0.8333, 1.0, 0.1607], ["Ga", 0.6667, 0.1667, 0.1607], ["Ga", 0.8333, 0.5, 0.1607], ["Ga", 0.0, 0.8333, 0.1607], ["Ga", 1.0, 0.3333, 0.1607], ["N", 0.0, 0.5, 0.1739], ["N", 0.1667, 0.8333, 0.1739], ["N", 0.0, 0.0, 0.1739], ["N", 0.1667, 0.3333, 0.1739], ["N", 0.3333, 0.6667, 0.1739], ["N", 0.3333, 0.1667, 0.1739], ["N", 0.5, 0.5, 0.1739], ["N", 0.6667, 0.8333, 0.1739], ["N", 0.5, 0.0, 0.1739], ["N", 0.6667, 0.3333, 0.1739], ["N", 0.8333, 0.6667, 0.1739], ["N", 0.8333, 0.1667, 0.1739], ["Ga", 0.0, 0.5, 0.2142], ["Ga", 0.1667, 0.8333, 0.2142], ["Ga", 0.0, 0.0, 0.2142], ["Ga", 0.1667, 0.3333, 0.2142], ["Ga", 0.3333, 0.6667, 0.2142], ["Ga", 0.3333, 0.1667, 0.2142], ["Ga", 0.5, 0.5, 0.2142], ["Ga", 0.6667, 0.8333, 0.2142], ["Ga", 0.5, 0.0, 0.2142], ["Ga", 0.6667, 0.3333, 0.2142], ["Ga", 0.8333, 0.6667, 0.2142], ["Ga", 0.8333, 0.1667, 0.2142], ["N", 0.1667, 0.6667, 0.2274], ["N", 0.3333, 1.0, 0.2274], ["N", 0.1667, 0.1667, 0.2274], ["N", 0.3333, 0.5, 0.2274], ["N", 0.5, 0.8333, 0.2274], ["N", 0.5, 0.3333, 0.2274], ["N", 0.6667, 0.6667, 0.2274], ["N", 0.8333, 1.0, 0.2274], ["N", 0.6667, 0.1667, 0.2274], ["N", 0.8333, 0.5, 0.2274], ["N", 0.0, 0.8333, 0.2274], ["N", 1.0, 0.3333, 0.2274], ["H", 0.3333, 1.0, 0.2484], ["H", 0.1667, 0.1667, 0.2484], ["H", 0.3333, 0.5, 0.2484], ["H", 0.5, 0.8333, 0.2484], ["H", 0.6667, 0.6667, 0.2484], ["H", 0.6667, 0.1667, 0.2484], ["H", 0.8333, 0.5, 0.2484], ["H", 0.0, 0.8333, 0.2484], ["H", 1.0, 0.3333, 0.2484], ["O", 0.2057, 0.3816, 0.7227], ["Y", 0.8508, 0.0555, 0.6444], ["Y", 0.6918, 0.7813, 0.8213], ["Y", 0.9287, 0.6967, 0.819], ["Ca", 0.5068, 0.3859, 0.6392], ["O", 0.3254, 0.6399, 0.6169], ["O", 0.8346, 0.7139, 0.7256], ["O", 0.3731, 0.4424, 0.9072], ["Y", 0.34, 0.0478, 0.7584], ["O", 0.3521, 0.2058, 0.7881], ["O", 0.4843, 0.0548, 0.7217], ["Ca", 0.737, 0.8398, 0.7025], ["Y", 0.547, 0.5441, 0.8754], ["O", 0.4766, 0.6156, 0.8368], ["Y", 0.0794, 0.167, 0.702], ["Ca", 0.1474, 0.662, 0.933], ["Ca", 0.7231, 0.5289, 0.6937], ["O", 0.6022, 0.6221, 0.6725], ["O", 0.9812, 0.9691, 0.6725], ["Y", 0.2228, 0.2187, 0.8799], ["O", 0.8521, 0.2986, 0.7462], ["O", 0.6028, 0.1085, 0.9038], ["O", 0.2115, 0.8566, 0.959], ["O", 0.6262, 0.7577, 0.9021], ["O", 0.4566, 0.9826, 0.8509], ["Ca", 0.9111, 0.7904, 0.637], ["O", 0.6456, 0.2909, 0.6759], ["O", 0.6408, 0.8194, 0.9616], ["O", 0.9817, 0.0986, 0.7923], ["O", 0.9187, 0.6313, 0.6673], ["O", 0.7461, 0.957, 0.8502], ["Y", 0.1696, 0.7282, 0.7779], ["O", 0.186, 0.7257, 0.7283], ["Ca", 0.8048, 0.0815, 0.7653], ["O", 0.446, 0.3322, 0.8577], ["O", 0.8899, 0.0335, 0.727], ["O", 0.7482, 0.6409, 0.8499], ["O", 0.3391, 0.126, 0.907], ["Y", 0.796, 0.5709, 0.9367], ["Y", 0.4071, 0.5129, 0.6991], ["Ca", 0.0773, 0.4754, 0.7366], ["O", 0.2208, 0.1042, 0.728], ["Y", 0.5247, 0.7184, 0.6406], ["Ca", 0.4901, 0.4109, 0.814], ["Ca", 0.5383, 0.9788, 0.8099], ["O", 0.1871, 0.3041, 0.616], ["O", 0.1408, 0.2551, 0.8411], ["O", 0.9623, 0.8981, 0.8333], ["Y", 0.8394, 0.3724, 0.7912], ["O", 0.2409, 0.0503, 0.8552], ["O", 0.9464, 0.6184, 0.9729], ["Y", 0.4524, 0.7011, 0.7667], ["Y", 0.2277, 0.8437, 0.8619], ["O", 0.7091, 0.8542, 0.6176], ["O", 0.3914, 0.8885, 0.7742], ["Ca", 0.8536, 0.4152, 0.6462], ["O", 0.7975, 0.1807, 0.6185], ["O", 0.6596, 0.4477, 0.9014], ["O", 0.9452, 0.5912, 0.7757], ["Y", 0.8246, 0.9519, 0.9362], ["Ca", 0.4222, 0.1995, 0.6984], ["Y", 0.8966, 0.8477, 0.8773], ["Ca", 0.1956, 0.5088, 0.8257], ["Y", 0.9086, 0.159, 0.8306], ["O", 0.9872, 0.0028, 0.9646], ["O", 0.1405, 0.9173, 0.7818], ["O", 0.81, 0.744, 0.7883], ["O", 0.5208, 0.5523, 0.6149], ["O", 0.6803, 0.3674, 0.6175], ["O", 0.9284, 0.4947, 0.9176], ["Y", 0.3816, 0.8338, 0.7046], ["Ca", 0.7141, 0.1669, 0.7052], ["O", 0.0146, 0.057, 0.9002], ["O", 0.2712, 0.8909, 0.6741], ["O", 0.0456, 0.5141, 0.6204], ["O", 0.5049, 0.5378, 0.7749], ["O", 0.7454, 0.156, 0.8034], ["Y", 0.1693, 0.4354, 0.6441], ["Ca", 0.133, 0.992, 0.9359], ["O", 0.4445, 0.9278, 0.6166], ["O", 0.6934, 0.4392, 0.7996], ["O", 0.3261, 0.1528, 0.9622], ["O", 0.4955, 0.7241, 0.7227], ["Ca", 0.5736, 0.1356, 0.6354], ["O", 0.0054, 0.728, 0.872], ["Y", 0.2431, 0.7719, 0.6366], ["O", 0.3069, 0.3015, 0.6724], ["Ca", 0.3263, 0.3372, 0.755], ["O", 0.5429, 0.5208, 0.9609], ["O", 0.156, 0.7099, 0.8245], ["O", 0.2234, 0.5566, 0.7783], ["Ca", 0.5627, 0.9066, 0.8803], ["O", 0.6304, 0.8655, 0.7871], ["Ca", 0.4092, 0.9939, 0.9324], ["Y", 0.7126, 0.5682, 0.7616], ["Y", 0.1532, 0.0782, 0.8149], ["O", 0.3238, 0.6304, 0.6714], ["O", 0.3043, 0.6352, 0.9604], ["Ca", 0.0549, 0.7986, 0.6984], ["O", 0.9861, 0.0057, 0.6161], ["O", 0.819, 0.1376, 0.9586], ["O", 0.8866, 0.788, 0.9237], ["O", 0.9552, 0.3897, 0.8313], ["Ca", 0.9607, 0.9153, 0.7586], ["Ca", 0.4669, 0.3249, 0.9343], ["Ca", 0.8594, 0.5024, 0.8743], ["O", 0.9891, 0.264, 0.6698], ["Ca", 0.1856, 0.1116, 0.6386], ["O", 0.6629, 0.9639, 0.6735], ["Ca", 0.7753, 0.2681, 0.9304], ["Y", 0.4816, 0.1667, 0.8729], ["O", 0.3851, 0.1736, 0.6175], ["Y", 0.4734, 0.6387, 0.9358], ["O", 0.5203, 0.4152, 0.7227], ["O", 0.6719, 0.3444, 0.9603], ["O", 0.1156, 0.8349, 0.6153], ["O", 0.3176, 0.8089, 0.9016]]}, "structure_after_r2scan": {"lattice_angstrom": [[9.567, 5.524, 0.0], [-9.567, 5.524, 0.0], [0.0, 0.0, 48.499]], "sites_fractional": [["Ga", 0.0121, 0.5032, 0.5818], ["Ga", 0.1599, 0.8373, 0.5782], ["Ga", 0.9985, 0.0064, 0.5786], ["Ga", 0.1703, 0.3278, 0.5791], ["Ga", 0.3343, 0.6624, 0.5789], ["Ga", 0.3432, 0.1687, 0.5802], ["Ga", 0.4999, 0.5061, 0.5785], ["Ga", 0.6763, 0.8403, 0.5799], ["Ga", 0.4876, 0.9842, 0.5797], ["Ga", 0.6664, 0.3373, 0.5802], ["Ga", 0.8331, 0.6644, 0.5698], ["Ga", 0.8264, 0.1711, 0.5808], ["N", 0.1694, 0.6715, 0.5663], ["N", 0.3306, 0.9979, 0.5652], ["N", 0.1724, 0.1635, 0.5654], ["N", 0.331, 0.4972, 0.5646], ["N", 0.5036, 0.8281, 0.5657], ["N", 0.5033, 0.3402, 0.5656], ["N", 0.6692, 0.6711, 0.5645], ["N", 0.8336, 0.0088, 0.5654], ["N", 0.6559, 0.1631, 0.5668], ["N", 0.841, 0.4995, 0.5662], ["N", 0.9954, 0.8371, 0.564], ["N", 0.001, 0.3329, 0.567], ["Ga", 0.1671, 0.667, 0.5258], ["Ga", 0.3337, 0.0006, 0.5254], ["Ga", 0.1683, 0.1667, 0.5255], ["Ga", 0.3324, 0.4994, 0.5251], ["Ga", 0.5005, 0.8328, 0.5256], ["Ga", 0.4999, 0.3338, 0.5256], ["Ga", 0.6645, 0.6675, 0.5242], ["Ga", 0.8332, 0.0016, 0.5255], ["Ga", 0.6647, 0.1653, 0.5262], ["Ga", 0.8346, 0.4968, 0.5248], ["Ga", 0.0018, 0.8363, 0.5239], ["Ga", 0.0001, 0.3328, 0.5263], ["N", 0.0, 0.5, 0.5118], ["N", 0.1667, 0.8333, 0.5118], ["N", 0.0, 0.0, 0.5118], ["N", 0.1667, 0.3333, 0.5118], ["N", 0.3333, 0.6667, 0.5118], ["N", 0.3333, 0.1667, 0.5118], ["N", 0.5, 0.5, 0.5118], ["N", 0.6667, 0.8333, 0.5118], ["N", 0.5, 0.0, 0.5118], ["N", 0.6667, 0.3333, 0.5118], ["N", 0.8333, 0.6667, 0.5118], ["N", 0.8333, 0.1667, 0.5118], ["Ga", 0.0, 0.5, 0.4714], ["Ga", 0.1667, 0.8333, 0.4714], ["Ga", 0.0, 0.0, 0.4714], ["Ga", 0.1667, 0.3333, 0.4714], ["Ga", 0.3333, 0.6667, 0.4714], ["Ga", 0.3333, 0.1667, 0.4714], ["Ga", 0.5, 0.5, 0.4714], ["Ga", 0.6667, 0.8333, 0.4714], ["Ga", 0.5, 0.0, 0.4714], ["Ga", 0.6667, 0.3333, 0.4714], ["Ga", 0.8333, 0.6667, 0.4714], ["Ga", 0.8333, 0.1667, 0.4714], ["N", 0.1667, 0.6667, 0.4582], ["N", 0.3333, 1.0, 0.4582], ["N", 0.1667, 0.1667, 0.4582], ["N", 0.3333, 0.5, 0.4582], ["N", 0.5, 0.8333, 0.4582], ["N", 0.5, 0.3333, 0.4582], ["N", 0.6667, 0.6667, 0.4582], ["N", 0.8333, 1.0, 0.4582], ["N", 0.6667, 0.1667, 0.4582], ["N", 0.8333, 0.5, 0.4582], ["N", 0.0, 0.8333, 0.4582], ["N", 1.0, 0.3333, 0.4582], ["Ga", 0.1667, 0.6667, 0.4179], ["Ga", 0.3333, 1.0, 0.4179], ["Ga", 0.1667, 0.1667, 0.4179], ["Ga", 0.3333, 0.5, 0.4179], ["Ga", 0.5, 0.8333, 0.4179], ["Ga", 0.5, 0.3333, 0.4179], ["Ga", 0.6667, 0.6667, 0.4179], ["Ga", 0.8333, 1.0, 0.4179], ["Ga", 0.6667, 0.1667, 0.4179], ["Ga", 0.8333, 0.5, 0.4179], ["Ga", 0.0, 0.8333, 0.4179], ["Ga", 1.0, 0.3333, 0.4179], ["N", 0.0, 0.5, 0.4047], ["N", 0.1667, 0.8333, 0.4047], ["N", 0.0, 0.0, 0.4047], ["N", 0.1667, 0.3333, 0.4047], ["N", 0.3333, 0.6667, 0.4047], ["N", 0.3333, 0.1667, 0.4047], ["N", 0.5, 0.5, 0.4047], ["N", 0.6667, 0.8333, 0.4047], ["N", 0.5, 0.0, 0.4047], ["N", 0.6667, 0.3333, 0.4047], ["N", 0.8333, 0.6667, 0.4047], ["N", 0.8333, 0.1667, 0.4047], ["Ga", 0.0, 0.5, 0.3643], ["Ga", 0.1667, 0.8333, 0.3643], ["Ga", 0.0, 0.0, 0.3643], ["Ga", 0.1667, 0.3333, 0.3643], ["Ga", 0.3333, 0.6667, 0.3643], ["Ga", 0.3333, 0.1667, 0.3643], ["Ga", 0.5, 0.5, 0.3643], ["Ga", 0.6667, 0.8333, 0.3643], ["Ga", 0.5, 0.0, 0.3643], ["Ga", 0.6667, 0.3333, 0.3643], ["Ga", 0.8333, 0.6667, 0.3643], ["Ga", 0.8333, 0.1667, 0.3643], ["N", 0.1667, 0.6667, 0.3511], ["N", 0.3333, 1.0, 0.3511], ["N", 0.1667, 0.1667, 0.3511], ["N", 0.3333, 0.5, 0.3511], ["N", 0.5, 0.8333, 0.3511], ["N", 0.5, 0.3333, 0.3511], ["N", 0.6667, 0.6667, 0.3511], ["N", 0.8333, 1.0, 0.3511], ["N", 0.6667, 0.1667, 0.3511], ["N", 0.8333, 0.5, 0.3511], ["N", 0.0, 0.8333, 0.3511], ["N", 1.0, 0.3333, 0.3511], ["H", 0.3333, 1.0, 0.3301], ["H", 0.1667, 0.1667, 0.3301], ["H", 0.3333, 0.5, 0.3301], ["H", 0.5, 0.8333, 0.3301], ["H", 0.6667, 0.6667, 0.3301], ["H", 0.6667, 0.1667, 0.3301], ["H", 0.8333, 0.5, 0.3301], ["H", 0.0, 0.8333, 0.3301], ["H", 1.0, 0.3333, 0.3301], ["Ga", 0.9923, 0.5145, 0.0], ["Ga", 0.1718, 0.8352, 0.996], ["Ga", 0.9962, 0.9959, 0.0007], ["Ga", 0.168, 0.3357, 0.0055], ["Ga", 0.3283, 0.6617, 0.9975], ["Ga", 0.3338, 0.1675, 0.9991], ["Ga", 0.5127, 0.5031, 0.9983], ["Ga", 0.6686, 0.8315, 0.9979], ["Ga", 0.4999, 0.9975, 0.0073], ["Ga", 0.6661, 0.3327, 0.9973], ["Ga", 0.8503, 0.6637, 0.0013], ["Ga", 0.834, 0.1593, 0.9956], ["N", 0.1684, 0.6685, 0.0125], ["N", 0.334, 0.0008, 0.0136], ["N", 0.1647, 0.1667, 0.0134], ["N", 0.3402, 0.5011, 0.0123], ["N", 0.4974, 0.8272, 0.0125], ["N", 0.5014, 0.3329, 0.0126], ["N", 0.679, 0.6699, 0.0122], ["N", 0.8305, 0.9987, 0.0133], ["N", 0.6702, 0.166, 0.0116], ["N", 0.8234, 0.4893, 0.016], ["N", 0.0095, 0.8356, 0.0135], ["N", 0.9984, 0.3391, 0.0099], ["Ga", 0.1673, 0.668, 0.0527], ["Ga", 0.3309, 0.9996, 0.0538], ["Ga", 0.1665, 0.1652, 0.0539], ["Ga", 0.3363, 0.5018, 0.0534], ["Ga", 0.4999, 0.8305, 0.0536], ["Ga", 0.501, 0.3338, 0.0526], ["Ga", 0.6691, 0.6674, 0.0527], ["Ga", 0.8324, 0.9997, 0.053], ["Ga", 0.6695, 0.1696, 0.0531], ["Ga", 0.8314, 0.4985, 0.0547], ["Ga", 0.0017, 0.8334, 0.0533], ["Ga", 0.9976, 0.3342, 0.0528], ["N", 0.0, 0.5, 0.0667], ["N", 0.1667, 0.8333, 0.0667], ["N", 0.0, 0.0, 0.0667], ["N", 0.1667, 0.3333, 0.0667], ["N", 0.3333, 0.6667, 0.0667], ["N", 0.3333, 0.1667, 0.0667], ["N", 0.5, 0.5, 0.0667], ["N", 0.6667, 0.8333, 0.0667], ["N", 0.5, 0.0, 0.0667], ["N", 0.6667, 0.3333, 0.0667], ["N", 0.8333, 0.6667, 0.0667], ["N", 0.8333, 0.1667, 0.0667], ["Ga", 0.0, 0.5, 0.1071], ["Ga", 0.1667, 0.8333, 0.1071], ["Ga", 0.0, 0.0, 0.1071], ["Ga", 0.1667, 0.3333, 0.1071], ["Ga", 0.3333, 0.6667, 0.1071], ["Ga", 0.3333, 0.1667, 0.1071], ["Ga", 0.5, 0.5, 0.1071], ["Ga", 0.6667, 0.8333, 0.1071], ["Ga", 0.5, 0.0, 0.1071], ["Ga", 0.6667, 0.3333, 0.1071], ["Ga", 0.8333, 0.6667, 0.1071], ["Ga", 0.8333, 0.1667, 0.1071], ["N", 0.1667, 0.6667, 0.1203], ["N", 0.3333, 1.0, 0.1203], ["N", 0.1667, 0.1667, 0.1203], ["N", 0.3333, 0.5, 0.1203], ["N", 0.5, 0.8333, 0.1203], ["N", 0.5, 0.3333, 0.1203], ["N", 0.6667, 0.6667, 0.1203], ["N", 0.8333, 1.0, 0.1203], ["N", 0.6667, 0.1667, 0.1203], ["N", 0.8333, 0.5, 0.1203], ["N", 0.0, 0.8333, 0.1203], ["N", 1.0, 0.3333, 0.1203], ["Ga", 0.1667, 0.6667, 0.1607], ["Ga", 0.3333, 1.0, 0.1607], ["Ga", 0.1667, 0.1667, 0.1607], ["Ga", 0.3333, 0.5, 0.1607], ["Ga", 0.5, 0.8333, 0.1607], ["Ga", 0.5, 0.3333, 0.1607], ["Ga", 0.6667, 0.6667, 0.1607], ["Ga", 0.8333, 1.0, 0.1607], ["Ga", 0.6667, 0.1667, 0.1607], ["Ga", 0.8333, 0.5, 0.1607], ["Ga", 0.0, 0.8333, 0.1607], ["Ga", 1.0, 0.3333, 0.1607], ["N", 0.0, 0.5, 0.1739], ["N", 0.1667, 0.8333, 0.1739], ["N", 0.0, 0.0, 0.1739], ["N", 0.1667, 0.3333, 0.1739], ["N", 0.3333, 0.6667, 0.1739], ["N", 0.3333, 0.1667, 0.1739], ["N", 0.5, 0.5, 0.1739], ["N", 0.6667, 0.8333, 0.1739], ["N", 0.5, 0.0, 0.1739], ["N", 0.6667, 0.3333, 0.1739], ["N", 0.8333, 0.6667, 0.1739], ["N", 0.8333, 0.1667, 0.1739], ["Ga", 0.0, 0.5, 0.2142], ["Ga", 0.1667, 0.8333, 0.2142], ["Ga", 0.0, 0.0, 0.2142], ["Ga", 0.1667, 0.3333, 0.2142], ["Ga", 0.3333, 0.6667, 0.2142], ["Ga", 0.3333, 0.1667, 0.2142], ["Ga", 0.5, 0.5, 0.2142], ["Ga", 0.6667, 0.8333, 0.2142], ["Ga", 0.5, 0.0, 0.2142], ["Ga", 0.6667, 0.3333, 0.2142], ["Ga", 0.8333, 0.6667, 0.2142], ["Ga", 0.8333, 0.1667, 0.2142], ["N", 0.1667, 0.6667, 0.2274], ["N", 0.3333, 1.0, 0.2274], ["N", 0.1667, 0.1667, 0.2274], ["N", 0.3333, 0.5, 0.2274], ["N", 0.5, 0.8333, 0.2274], ["N", 0.5, 0.3333, 0.2274], ["N", 0.6667, 0.6667, 0.2274], ["N", 0.8333, 1.0, 0.2274], ["N", 0.6667, 0.1667, 0.2274], ["N", 0.8333, 0.5, 0.2274], ["N", 0.0, 0.8333, 0.2274], ["N", 1.0, 0.3333, 0.2274], ["H", 0.3333, 1.0, 0.2484], ["H", 0.1667, 0.1667, 0.2484], ["H", 0.3333, 0.5, 0.2484], ["H", 0.5, 0.8333, 0.2484], ["H", 0.6667, 0.6667, 0.2484], ["H", 0.6667, 0.1667, 0.2484], ["H", 0.8333, 0.5, 0.2484], ["H", 0.0, 0.8333, 0.2484], ["H", 1.0, 0.3333, 0.2484], ["O", 0.2001, 0.3766, 0.7232], ["Y", 0.8491, 0.056, 0.6448], ["Y", 0.6894, 0.786, 0.8214], ["Y", 0.9283, 0.7157, 0.8155], ["Ca", 0.5072, 0.3839, 0.6399], ["O", 0.3245, 0.6401, 0.6167], ["O", 0.8344, 0.7144, 0.7243], ["O", 0.3875, 0.4447, 0.9072], ["Y", 0.3312, 0.0514, 0.7597], ["O", 0.3285, 0.2078, 0.7884], ["O", 0.4804, 0.0611, 0.7224], ["Ca", 0.7331, 0.8403, 0.7022], ["Y", 0.559, 0.548, 0.874], ["O", 0.475, 0.6092, 0.8382], ["Y", 0.0764, 0.1616, 0.7025], ["Ca", 0.1564, 0.6677, 0.9334], ["Ca", 0.729, 0.536, 0.6921], ["O", 0.6009, 0.6232, 0.6723], ["O", 0.9791, 0.9696, 0.6722], ["Y", 0.2341, 0.2288, 0.8806], ["O", 0.8579, 0.3062, 0.7453], ["O", 0.6196, 0.1076, 0.9068], ["O", 0.2218, 0.8627, 0.9595], ["O", 0.6253, 0.7585, 0.902], ["O", 0.4686, 0.0213, 0.853], ["Ca", 0.9155, 0.7955, 0.6374], ["O", 0.6435, 0.2934, 0.6757], ["O", 0.6439, 0.8213, 0.9608], ["O", 0.0083, 0.1419, 0.791], ["O", 0.9272, 0.6362, 0.6665], ["O", 0.7157, 0.9708, 0.8456], ["Y", 0.1876, 0.7311, 0.7822], ["O", 0.1922, 0.7312, 0.7305], ["Ca", 0.8147, 0.0877, 0.7653], ["O", 0.4436, 0.3256, 0.8572], ["O", 0.8876, 0.0291, 0.7272], ["O", 0.7411, 0.6196, 0.8443], ["O", 0.3575, 0.1343, 0.9065], ["Y", 0.8107, 0.5711, 0.9332], ["Y", 0.4052, 0.5105, 0.7004], ["Ca", 0.0807, 0.4849, 0.7357], ["O", 0.1921, 0.0654, 0.7275], ["Y", 0.5221, 0.7136, 0.6406], ["Ca", 0.4965, 0.407, 0.8128], ["Ca", 0.5465, 0.9861, 0.8124], ["O", 0.1897, 0.3078, 0.616], ["O", 0.1406, 0.2629, 0.8433], ["O", 0.9279, 0.9125, 0.8312], ["Y", 0.8316, 0.3737, 0.7885], ["O", 0.1811, 0.0225, 0.8591], ["O", 0.9491, 0.6186, 0.9716], ["Y", 0.4562, 0.7132, 0.7664], ["Y", 0.2511, 0.8569, 0.861], ["O", 0.7069, 0.8534, 0.6178], ["O", 0.398, 0.9036, 0.7746], ["Ca", 0.8528, 0.4139, 0.6458], ["O", 0.7959, 0.1795, 0.6183], ["O", 0.6665, 0.4312, 0.8991], ["O", 0.965, 0.5971, 0.7835], ["Y", 0.8286, 0.9438, 0.9338], ["Ca", 0.4259, 0.2101, 0.7004], ["Y", 0.9595, 0.8815, 0.8746], ["Ca", 0.2228, 0.5158, 0.828], ["Y", 0.9052, 0.1711, 0.8309], ["O", 0.9779, 0.973, 0.9642], ["O", 0.1295, 0.9071, 0.7872], ["O", 0.7952, 0.738, 0.7857], ["O", 0.52, 0.5488, 0.615], ["O", 0.6782, 0.3646, 0.6174], ["O", 0.9453, 0.5027, 0.9155], ["Y", 0.3831, 0.8406, 0.7057], ["Ca", 0.71, 0.1709, 0.7061], ["O", 0.0254, 0.0692, 0.9031], ["O", 0.2723, 0.8881, 0.6744], ["O", 0.0443, 0.5111, 0.6201], ["O", 0.4828, 0.5346, 0.7751], ["O", 0.7508, 0.1629, 0.8019], ["Y", 0.1687, 0.4354, 0.6446], ["Ca", 0.1451, 0.0021, 0.9366], ["O", 0.4417, 0.9288, 0.6165], ["O", 0.6593, 0.4044, 0.7867], ["O", 0.3269, 0.1607, 0.9624], ["O", 0.4993, 0.7276, 0.7228], ["Ca", 0.5706, 0.1319, 0.6367], ["O", 0.0203, 0.7298, 0.8609], ["Y", 0.2411, 0.7698, 0.637], ["O", 0.3064, 0.3, 0.6736], ["Ca", 0.2617, 0.3478, 0.7653], ["O", 0.5447, 0.5224, 0.9611], ["O", 0.2449, 0.7306, 0.8263], ["O", 0.2256, 0.5464, 0.7776], ["Ca", 0.5666, 0.9124, 0.8803], ["O", 0.6339, 0.8721, 0.7868], ["Ca", 0.4189, 0.9957, 0.9318], ["Y", 0.6762, 0.5587, 0.7574], ["Y", 0.1425, 0.0853, 0.8157], ["O", 0.3219, 0.6267, 0.6716], ["O", 0.3057, 0.6319, 0.9603], ["Ca", 0.0621, 0.8097, 0.6986], ["O", 0.987, 0.008, 0.6159], ["O", 0.8349, 0.1392, 0.9585], ["O", 0.9006, 0.7845, 0.9184], ["O", 0.9404, 0.3915, 0.8351], ["Ca", 0.9599, 0.9019, 0.7556], ["Ca", 0.476, 0.3292, 0.9355], ["Ca", 0.8855, 0.5061, 0.8694], ["O", 0.991, 0.261, 0.6692], ["Ca", 0.1855, 0.1194, 0.6391], ["O", 0.6633, 0.9723, 0.674], ["Ca", 0.7951, 0.2727, 0.9307], ["Y", 0.5272, 0.205, 0.8775], ["O", 0.3821, 0.1737, 0.6175], ["Y", 0.4762, 0.638, 0.9351], ["O", 0.5348, 0.43, 0.7206], ["O", 0.6815, 0.3469, 0.9596], ["O", 0.1137, 0.8303, 0.615], ["O", 0.3226, 0.8136, 0.9017]]}, "definitions": "The barrier for holes is the channel's valence edge less the insulator's, and that for electrons is the insulator's conduction edge less the channel's. By our own rule, the glass's valence edge passes over one filled level for every 20 anions, which in oxides usually puts it 0.2 to 0.7 eV under the highest, and with nitrogen can put it further. Its conduction edge passes over up to as many empty levels that are spread over fewer than ten atoms.", "run_times": ["r²SCAN and HSE06 on the channel's crystal (4 atoms): 11 s on 16 vCPUs (Intel Xeon).", "melt, quench and vibrations of the glass with PET-MAD, 6 runs (108 atoms): 1,524 to 2,472 s each on 4 vCPUs (AMD EPYC).", "r²SCAN relaxation of the glass in the DFT code, 6 runs (108 atoms): 68 to 1,044 s each on 16 vCPUs (AMD EPYC, Intel Xeon).", "levels of the glass in the DFT code, once with HSE06 and twice with dielectric-dependent PBE0, 6 runs (108 atoms): 237 to 652 s each on 16 vCPUs (AMD EPYC, Intel Xeon).", "melt and quench of the insulator on the channel with PET-MAD, 10 runs (285 atoms): 1,079 to 2,873 s each on 16 vCPUs (AMD EPYC, Intel Xeon).", "r²SCAN relaxation of the stack in the DFT code, 10 runs (375 atoms): 447 to 1,017 s each on 16 vCPUs (AMD EPYC, Intel Xeon)."]}